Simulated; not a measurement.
{"formula": "Ac2AgNiO6", "space_group": "P2_1/c", "property": "magnetic ground state among collinear orders", "method": {"name": "r²SCAN+U (U = 2.4 eV on Ni)", "program": "dft", "known_error": "On oxides and halides with a U in our tests, it told rightly whether a magnet has a net moment or is an antiferromagnet in 158 of 184, missed measured ordered moments by 0.3 μB on average, and gave an order to 10 of 11 that really have none."}, "notes": ["The moments are spins alone, and a site's is that within a sphere whose radius is about 0.4 of its atom's shortest bond.", "A label such as O1 counts that element's sites, in the structure's order.", "The values with spin–orbit coupling rest on a further run, with no atom moved and the spins started along c. All the others leave it out."], "caution": "Some of these results are doubtful; see the notes after them.", "values": {"magnetic_order": "antiferromagnetic", "kind_of_order_is_decided_in_this_method": false, "net_moment_μB_per_formula_unit": 0.0, "site_moments_μB": {"Ag": [0.24, -0.24], "Ni": [1.07, -1.07], "O1": [0.1, -0.1], "O2": [0.13, -0.13], "O3": [0.13, -0.13]}, "with_spin_orbit": {"sizes_of_spin_moments_μB": {"Ag": 0.25, "Ni": 1.06}}, "without_it_on_the_same_k_points": {"sizes_of_spin_moments_μB": {"Ag": 0.25, "Ni": 1.06}}, "list_of_orders": [{"order": "the ground state's order (spins opposed in half of the Ni–Ni pairs at 5.63 Å, none at 5.67 Å and half at 5.71 Å)", "energy_meV_per_magnetic_atom": -104}, {"order": "spins opposed in all of the Ni–Ni pairs at 5.63 Å, none at 5.67 Å and all at 5.71 Å", "energy_meV_per_magnetic_atom": -83}, {"order": "spins opposed in half of the Ni–Ni pairs at 5.63 Å, all at 5.67 Å and half at 5.71 Å", "energy_meV_per_magnetic_atom": -36}, {"order": "parallel spins", "energy_meV_per_magnetic_atom": 0}]}, "structure": {"cell": {"a": 5.812, "b": 5.672, "c": 9.732, "beta": 125.57}, "sites": [["Ag", "2a", 0, 0, 0], ["Ni", "2d", 0.5, 0, 0.5], ["Ac", "4e", 0.2564, 0.0155, 0.7521], ["O", "4e", 0.1887, 0.0055, 0.2558], ["O", "4e", 0.2864, 0.7231, 0.0358], ["O", "4e", 0.318, 0.2451, 0.0356]], "relaxed_in": "r²SCAN+U (U = 2.4 eV on Ni)", "starting_structure": "a calculated one from the Alexandria database"}, "ground_state": {"method": "r²SCAN+U", "program": "dft", "energy_above_hull_meV_per_atom": 76}, "notes_on_the_results": {"notes": ["By their coarse meshes of k-points, the list's energies can be several meV off.", "The magnetic order is undecided, since the lowest states are too close to rank with confidence. One of them has a net moment of 0.8 μB per formula unit, and the values are for another. Spins are opposed in half of the Ni–Ni pairs at 5.63 Å and in none at 5.67 Å. The spins form (001) layers 4.0 Å apart, two up and two down. The pairs that O bridges at over 140° are Ag–O–Ni at 3.96 Å (158°), half opposed; and Ag–O–Ni at 4.06 Å (162 to 163°), all opposed.", "This is the lowest state found from 27 collinear starts. The list's distances and energies, per Ni, are from rougher runs with fewer k-points, on one structure close to the final one. With the two compared states relaxed and with the full k-points, this state lies 57 meV per Ni below the state that parallel spins led to. Some spins of a parallel start turned over by themselves, so there is no relaxed parallel state to compare with.", "The electrons with a U may settle in several states, and this is the lowest that a search found in this cell.", "The crystal comes out as a metal with its U, which suits insulators: a U favours moments, and an order of charges or orbitals that would open a gap can be missed."]}}